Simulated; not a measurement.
{"formula": "Nb3Ge", "space_group": "Pm-3n", "property": "sound speeds, the Debye temperature, and rough estimates of the thermal conductivity", "method": {"name": "Christoffel's equation for sound, starting from the crystal as relaxed in vdW-DF2", "program": "VASP 6.6.1", "run_in": "vdW-DF2", "by_quantity": ["Debye temperature, longitudinal speed of sound, transverse speed of sound: vdW-DF2, from the elastic constants"], "in_general": "The elastic constants, from strained cells in the ground state's own method, give the speeds and the Debye temperature. Cahill's model gives the conductivity of a glass, and Slack's formula a rough one for the crystal, with no scattering calculated and the anharmonicity guessed from Poisson's ratio. In our test on 51 measured crystals, with r²SCAN's elastic constants, Slack's was typically off by a factor of 2.6, either way. The ground state's own program gives the stresses. Our own scripts fit the elastic constants to them, and apply the published formulas."}, "values": {"longitudinal_sound_speed_of_a_polycrystal_in_km/s": 5.13, "shear_sound_speed_of_a_polycrystal_in_km/s": 2.35, "Debye_mean_of_the_sound_speeds_in_km/s": 2.65, "highest_sound_speed_in_any_direction_in_km/s": 5.28, "lowest_sound_speed_in_any_direction_in_km/s": 2.21, "acoustic_impedance_of_a_polycrystal_in_MRayl": 40.8, "Debye_temperature_from_the_elastic_constants_in_K": 299, "least_lattice_thermal_conductivity_at_300_K_by_Cahill's_model_in_W/(m_K)": 0.72, "lattice_thermal_conductivity_at_300_K_by_Slack's_formula_in_W/(m_K)": null}, "structure": {"cell": {"a": 5.275}, "sites": [["Nb", "6c", 0.25, 0, 0.5], ["Ge", "2a", 0, 0, 0]], "relaxed_in": "vdW-DF2", "starting_structure": "a calculated one from the Materials Project"}, "notes_on_the_results": {"notes": ["Sound, from the elastic constants by VASP's vdW-DF2: in a polycrystal 5.13 km/s lengthwise and 2.35 in shear, from a bulk modulus of 151 GPa, a shear modulus of 44.1 GPa and a density of 7.95 g/cm³. Its acoustic impedance is 40.8 MRayl.", "The three waves' speeds in km/s are 5.28, 2.21 and 2.21 along a. Over all directions they range from 2.21 to 5.28.", "Debye temperature: 299 K, from a mean speed of 2.65 km/s, which is over the single crystal's directions and weights the slowest waves most.", "Cahill's model gives 0.72 W/(m K) at 300 K for the conductivity that its lattice would have as a glass, which is roughly the least that it could have.", "In vdW-DF2 it is a metal, whose electrons carry and scatter heat, so Slack's estimate is left out."]}, "run_times": {"this_calculation": ["The learned potential PET-OMat, finite-difference Hessian to precondition DFT's relaxation, 2 runs (8 atoms): 9 to 12 s each on 4 vCPUs (Intel Xeon).", "VASP, vdW-DF2 relaxation in a fixed cell for the elastic constants, 2 runs (8 atoms, 13×13×13 k-mesh): 39 min (5 steps) and 52 min (6 steps) on 16 vCPUs.", "Together these used 24 vCPU-hours."]}}